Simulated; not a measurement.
{"formula": "La3Pt2Si2N3", "space_group": "I4/mmm", "property": "Bader charges", "method": {"name": "r²SCAN, with Bader's analysis of the density", "program": "our DFT code", "known_error": "In our tests on over 100 crystals, our DFT code's and VASP's mean charges of an element differed by 0.01 e in the median, and by about 0.3 e at most, in perchlorates, where our DFT code's match a calculation with all the electrons."}, "notes": ["Sites are numbered by element in the order of the structure's list, and are given only where an element's atoms differ by 0.05 e or more.", "A Bader charge is not an oxidation state: in a salt it's usually smaller, and in an alloy it also counts how the atoms share the space.", "Our own script averages the atoms' charges, and gives any maximum of the density on a bond between two like atoms of a non-metal or metalloid to those atoms.", "Electrons between the atoms, as in an electride, count as an atom's unless the density has a maximum there.", "The values leave out spin–orbit coupling."], "structure": {"cell": {"a": 3.922, "c": 22.356}, "sites": [["La", "2a", 0, 0, 0], ["La", "4e", 0, 0, 0.3861], ["Pt", "4d", 0, 0.5, 0.25], ["Si", "4e", 0, 0, 0.1867], ["N", "2b", 0, 0, 0.5], ["N", "4e", 0, 0, 0.1096]], "relaxed_in": "r²SCAN", "starting_structure": "a calculated one, made by putting other elements into a structure from the Materials Project or the Crystallography Open Database and relaxing it with the learned potential PET-OMat"}, "values": {"mean_charges_e": {"La": 1.75, "Pt": -1.34, "Si": 1.74, "N": -2.02}, "charges_of_unlike_sites_e": {"La1": 1.78, "La2": 1.73, "N1": -1.83, "N2": -2.11}, "mean_basin_volumes_Å3": {"La": 20.6, "Pt": 21.3, "Si": 8.2, "N": 16.9}}, "ground_state": {"method": "r²SCAN", "program": "our DFT code", "energy_above_hull_meV_per_atom": 42, "magnetic_order": "none"}, "run_times": {"this_property": ["Our DFT code, r²SCAN single point with Bader charges (10 atoms, 675 k-points): 29 s on 4 vCPUs (AMD EPYC)."]}}